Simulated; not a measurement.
{"formula": "KCuTiSeS2", "space_group": "P2_1/m", "property": "band gap", "method": {"name": "HSE06, without phonons or spin–orbit coupling, but for the values that name the coupling", "program": "dft", "known_error": "In our tests on nine compounds of Cu with an early transition metal, HSE06 was usually too wide, by 0.3 eV on average, and in two such oxides of Ag it was within 0.25."}, "notes": ["The change that spin–orbit coupling makes to the gap is from HSE06 made self-consistent with it.", "Coordinates of k are in the reciprocal axes of the conventional cell.", "The remaining notes are on the crystal's structure and ground state.", "r²SCAN puts Cu's and Ag's filled d levels too high, so such a compound's gap is typically 0.6 to 1.1 eV too narrow, and can close."], "structure": {"cell": {"a": 8.21, "b": 3.656, "c": 9.285, "beta": 112.53}, "sites": [["K", "2e", 0.2263, 0.25, 0.244], ["Cu", "2e", 0.0809, 0.25, 0.6044], ["Ti", "2e", 0.6831, 0.25, 0.1577], ["Se", "2e", 0.754, 0.25, 0.4468], ["S", "2e", 0.1222, 0.25, 0.858], ["S", "2e", 0.5334, 0.25, 0.8683]], "relaxed_in": "r²SCAN", "starting_structure": "a calculated one from the Open Quantum Materials Database"}, "values": {"band_gap_eV": 0.53, "gap_type": "indirect", "valence_top_at": "Γ", "conduction_bottom_at": "zone-boundary point k = (0, 0, 0.5)", "least_direct_gap_eV": 0.61, "least_direct_gap_at": "Γ", "band_gap_with_spin_orbit_eV": 0.52, "least_direct_gap_with_spin_orbit_eV": 0.6}, "ground_state": {"method": "r²SCAN", "program": "dft", "energy_above_hull_meV_per_atom": 1, "band_gap_eV": 0.0, "magnetic_order": "none"}, "notes_on_the_results": {"notes": ["The structure was relaxed as a metal's, since r²SCAN leaves it no gap."]}, "run_times": {"this_property": ["HSE06 single point with band energies, 6 runs (12 atoms): from 19 s (18 k-points, bands at 3 k-points) to 61 s (70 k-points, bands at 5 k-points) on 16 vCPUs (Intel Xeon), summing to 3.9 min.", "HSE06 single point, 3 runs (12 atoms): from 20 s (18 k-points) to 53 s (70 k-points) on 16 vCPUs (Intel Xeon), summing to 1.7 min.", "r²SCAN+SOC single point with band energies (12 atoms, 120 k-points, with a search for the band edges over many further k-points): 30 s on 16 vCPUs (Intel Xeon).", "HSE06+SOC single point (12 atoms, 36 k-points): 5.4 min on 16 vCPUs (Intel Xeon).", "HSE06+SOC single point with band energies (12 atoms, 36 k-points, bands at 5 k-points): 4.2 min on 32 vCPUs (Intel Xeon).", "Together these used 5.3 vCPU-hours."]}}